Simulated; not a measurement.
{"subject": "Diffusion of one Ir adatom on Cu(110) under 1.5% of biaxial compression", "series": ["Adatoms on Cu(110) under 1.5% of biaxial compression, in which the adatom changes", "Ir adatoms on Cu(110), under strain, in which the biaxial strain changes"], "substrate": "The cell has Cu₈₄ and one adatom, in 9.92 × 10.52 Å at 90°, and is 23.1 Å high. It was cut from the fcc crystal (a = 3.561 Å in r²SCAN+rVV10), with close-packed rows along x, and its lowest 36 atoms are held. The clean slab was relaxed in each semilocal method, also from one random shake, which found nothing lower by over 0.02 eV. No other reconstruction was tried, whatever the real face does.", "method": {"r²SCAN+rVV10": "Plane-wave PAW in the DFT code, with a cutoff of 570 eV (the middle of a smooth one), 3 × 3 k-points centred on Γ, Gaussian smearing of 0.15 eV extrapolated to zero, and a dipole correction. Spin is collinear, with a free moment. Each site and saddle is converged to 0.03 eV/Å on DFT's own forces, and each saddle's DFT curvature along its path is negative or nearly zero, unless a doubt says otherwise. Forces had an SCF tolerance of 1e-6 eV an atom, which is looser than the default. Each energy had the default, and the program's search for lower electronic states.", "PBEsol": "Converged in the same way at its own lattice constant (+0.1%), with a cutoff of 420 eV. Its points began at r²SCAN+rVV10's, and it had no search of its own for other sites or paths.", "RPBE": "Converged in the same way at its own lattice constant (+3.2%), with a cutoff of 420 eV. Its points began at r²SCAN+rVV10's, and it had no search of its own for other sites or paths.", "search": "The learned potential PET-MAD-S v1.6.0, corrected to this case's 28 r²SCAN+rVV10 points, proposed the structures. From 6 unlike places it found 1 site and traced 2 paths between sites, and 2 exchanges with one surface atom, of which DFT followed the lowest if it came within about 0.6 eV of the hops. Every energy here is DFT's, but which sites a saddle joins, and the stability of each point in other directions, rest on that corrected potential.", "left_out": "The energies have no zero-point or thermal part, and no spin–orbit coupling. The cell is neutral, and the surface has no defects but those named."}, "known_errors": ["No measurement on a strained, capped, alloyed or partly covered metal was compared. Against 87 measured barriers on flat faces, mostly of metals, r²SCAN+rVV10's median error is 26% (0.08 eV), more often too high than too low, which misses our mark of 20%. Between cases that share an adatom or a substrate and differ by over 0.1 eV, it has the right order in 169 of 186 pairs, with a mean error of 47% of the mean difference. The measurements have errors too, and those of different laboratories sometimes differ severalfold. On the 67 that all three have, the median errors are 25% in r²SCAN+rVV10, 26% in PBEsol and 19% in RPBE.", "Against 26 measured adsorption energies of metal atoms, nearly all on metals, r²SCAN+rVV10's median error is 26% (0.53 eV; always guessing the measured median gives 15%), and it binds too strongly in 21. That misses our mark of 10%.", "A harder search from other starts, begun on another potential, was made for 24 random cases of this sort. It changed none of 31 barriers by over 0.03 eV, and 2 more had a value in only one of the searches. Rearranged structures are only met by chance, and it met one over 0.1 eV below the usual search's lowest in 1 of those cases. In one its lowest site was 1.6 eV (20%) higher.", "In 15 random cases on flat metals, two more layers with a finer k-mesh and more vacuum changed barriers by a mean of 0.01 eV (2% of their mean size) and at most 0.03 eV, and adsorption energies by a mean of 0.04 eV (1% or less of their mean size) and at most 0.14 eV. In 1 case the larger cell gave no barrier. In one more the two cells' lowest sites were unlike structures, 2.8 eV apart.", "In 11 random cases on flat metals, a wider cell changed barriers by a mean of 0.01 eV (3% of their mean size) and at most 0.07 eV, and adsorption energies by a mean of 0.04 eV (1% of their mean size) and at most 0.11 eV. In one more the two cells' lowest sites were unlike structures, 1.1 eV apart."], "meanings": "An adsorption energy is from the clean slab and the free atom, and is negative where the atom binds. A barrier for hopping is the highest saddle on the lowest route that was found from the adatom's lowest site to a copy of it, less that site's energy. A structure counts as rearranged, and not as a site, if an atom of the slab has left its place, or if the adatom lies over 2 Å below where it would touch the slab from above (by covalent radii). In an exchange the adatom takes a surface atom's place, and that atom becomes the adatom. Its barrier also counts from the lowest site.", "doubts": ["Some of these results are doubtful; see the notes after them."], "energies_eV": {"barrier for hopping, in any other direction": {"r²SCAN+rVV10": 2.398, "PBEsol": 2.68, "RPBE": 2.22}, "barrier for exchange with a surface atom": {"r²SCAN+rVV10": 0.195, "PBEsol": 0.207, "RPBE": 0.18}, "adsorption energy": {"r²SCAN+rVV10": -5.602, "PBEsol": -6.338, "RPBE": -4.818}, "adsorption energy in the rearranged structure": {"r²SCAN+rVV10": -6.196}}, "not_found": ["r²SCAN+rVV10 has no barrier for hopping in the easiest direction, as it didn't converge on a saddle at the top of the path."], "agreement_between_methods": ["The adsorption energy spans 1.520 eV among these 3 methods, or 27% of their mean size.", "They agree on the sign of each energy that more than one of them gives."], "rates_per_second": {"about": "At 25, 100, 250 and 400 °C, for crossing one copy of that saddle from the site that its barrier counts from, by transition-state theory with no tunnelling or recrossing. Every method takes r²SCAN+rVV10's prefactors, which treat the adatom alone, on a held slab, as a quantum harmonic oscillator. The prefactors haven't been checked against measurements, and an error of 0.1 eV in a barrier changes a rate 49-fold at 25 °C and 5.6-fold at 400 °C.", "hopping, in any other direction": {"prefactor": "4.2e12, 4.1e12, 4.1e12, 4.1e12 (from vibrations of 2.4, 3.7 and 4.1 THz at the site, and 2.4 and 3.7 THz across the saddle)", "r²SCAN+rVV10": "1.2e-28, 1.7e-20, 3.2e-11, 4.6e-6", "PBEsol": "2.1e-33, 2.6e-24, 6.2e-14, 3.5e-8", "RPBE": "1.2e-25, 4.3e-18, 1.7e-9, 9.8e-5", "fastest_over_slowest": "6.0e7, 1.6e6, 2.7e4, 2.8e3"}, "exchange with a surface atom": {"prefactor": "4.2e12, 4.1e12, 4.1e12, 4.1e12 (assumed to be that for hopping in any other direction, so these rates may be tenfold off or more)", "r²SCAN+rVV10": "2.1e9, 9.6e9, 5.4e10, 1.4e11", "PBEsol": "1.3e9, 6.6e9, 4.2e10, 1.2e11", "RPBE": "3.8e9, 1.5e10, 7.6e10, 1.8e11", "fastest_over_slowest": "2.9, 2.3, 1.8, 1.6"}}, "routes_in_r²SCAN+rVV10": {"barrier for hopping, in any other direction": "The route runs across the close-packed rows. On the corrected potential the route has 1 move, of 3.5 Å, and advances by (0.0, -3.5) Å.", "barrier for exchange with a surface atom": "On the corrected potential the Cu atom that is pushed out ends 4.3 Å from where the adatom was, across the close-packed rows."}, "sites_and_saddles_in_r²SCAN+rVV10": {"lowest site": {"place": "a hollow of the trough", "nearest_neighbours_A": "1 Cu at 2.43, 4 Cu at 2.45", "height_over_the_clean_slab's_outermost_atom_A": 1.17, "most_displaced_atom_of_the_slab": "Cu, by 0.09 Å", "adatom's_Bader_charge_e": -0.55, "adatom's_Hirshfeld_moment_muB": 0.0, "change_in_the_work_function_eV": 0.07, "atoms_around_the_adatom_A": "Ir 0.00 0.00 0.00; Cu 0.00 0.00 -2.43; Cu -1.25 -1.79 -1.11; Cu -1.25 1.79 -1.11; Cu 1.26 1.79 -1.11; Cu 1.26 -1.79 -1.11; Cu -2.48 0.00 -2.30; Cu 2.48 0.00 -2.30"}, "saddle of the hop in another direction": {"energy_over_the_lowest_site_eV": 2.398, "place": "a short bridge, on a row", "nearest_neighbours_A": "2 Cu at 2.37", "height_over_the_clean_slab's_outermost_atom_A": 2.02, "most_displaced_atom_of_the_slab": "Cu, by 0.07 Å", "adatom's_Bader_charge_e": -0.32, "adatom's_Hirshfeld_moment_muB": 1.84, "cell's_moment_muB": 2.02, "change_in_the_work_function_eV": 0.1, "adatom's_rough_share_of_the_motion_along_the_path": 0.95, "atoms_around_the_adatom_A": "Ir 0.00 0.00 0.00; Cu 1.30 0.00 -1.98; Cu -1.30 0.00 -1.98; Cu 0.00 1.74 -3.19; Cu 0.00 -1.74 -3.19; Cu 1.24 3.49 -2.00; Cu -1.24 3.49 -2.00; Cu 1.24 -3.49 -2.00; Cu -1.24 -3.49 -2.00; Cu 3.73 0.00 -2.01; Cu -3.73 0.00 -2.01"}, "saddle of the exchange": {"energy_over_the_lowest_site_eV": 0.195, "nearest_neighbours_A": "1 Cu at 2.38, 1 Cu at 2.41, 1 Cu at 2.43, 1 Cu at 2.49, 1 Cu at 2.60, 1 Cu at 2.67", "height_over_the_clean_slab's_outermost_atom_A": 0.93, "most_displaced_atom_of_the_slab": "Cu, by 0.88 Å", "adatom's_Bader_charge_e": -0.59, "adatom's_Hirshfeld_moment_muB": 0.0, "change_in_the_work_function_eV": 0.16, "adatom's_rough_share_of_the_motion_along_the_path": 0.34, "atoms_around_the_adatom_A": "Ir 0.00 0.00 0.00; Cu 0.64 0.21 -2.29; Cu -0.68 2.14 -0.88; Cu -0.66 -2.29 -0.47; Cu 1.78 -1.49 -0.88; Cu -1.76 0.15 -1.90; Cu 1.78 1.81 -0.82; Cu -3.04 -1.63 -0.85; Cu 3.13 0.20 -2.10; Cu -0.61 -1.56 -3.40; Cu -3.10 1.99 -0.89; Cu -0.61 2.00 -3.39; Cu 0.65 -3.31 -2.16"}, "end of the exchange": {"nearest_neighbours_A": "1 Cu at 2.47, 2 Cu at 2.49, 1 Cu at 2.50, 1 Cu at 2.51, 2 Cu at 2.52, 1 Cu at 2.54", "height_over_the_clean_slab's_outermost_atom_A": 0.05, "most_displaced_atom_of_the_slab": "Cu, by 2.49 Å, with its neighbours 1 Cu at 2.41, 1 Cu at 2.42, 1 Cu at 2.45, 1 Cu at 2.46, 1 Ir at 2.47 Å", "place": "in the place of the atom that it pushed out", "adatom's_Bader_charge_e": -0.6, "adatom's_Hirshfeld_moment_muB": 0.0, "change_in_the_work_function_eV": 0.09, "atoms_around_the_adatom_A": "Ir 0.00 0.00 0.00; Cu -1.31 -1.76 1.12; Cu 2.49 0.02 0.00; Cu 1.25 -1.77 -1.22; Cu -1.24 1.79 -1.22; Cu 1.25 1.80 -1.22; Cu -2.52 0.06 0.02; Cu -1.25 -1.77 -1.28; Cu 0.00 0.01 -2.54; Cu 2.48 0.01 -2.51; Cu -0.01 -3.53 0.01; Cu 0.00 3.53 -0.03; Cu -2.49 0.02 -2.51"}}, "clean_surface": {"work_function_eV": {"r²SCAN+rVV10": 4.38, "PBEsol": 4.43, "RPBE": 4.14}, "top_layer's_d_band_centre_from_the_Fermi_level_eV": {"r²SCAN+rVV10": {"Cu": -2.48}}}, "free_atom": {"moment_muB": {"r²SCAN+rVV10": 3.0, "PBEsol": 3.0, "RPBE": 3.0}}, "notes_on_the_results": {"doubts": ["The search met a structure in which the atom has gone beneath the surface, or displaced or reacted with its atoms, and which is 0.59 eV lower in r²SCAN+rVV10. So any barriers are those of a metastable adatom. In r²SCAN+rVV10 that structure is the exchange's end."]}, "run_times": ["r²SCAN+rVV10 relaxation of a bulk metal in the DFT code (1 atoms): 8 s on 8 vCPUs (AMD EPYC).", "r²SCAN+rVV10 relaxation of a clean slab (84 atoms): 403 s on 16 vCPUs (AMD EPYC).", "search for sites and paths on the learned potential PET-MAD-S v1.6.0 (85 atoms): 317 s on 8 vCPUs (AMD EPYC).", "r²SCAN+rVV10 single points that steer the search in the DFT code, 4 runs (85 atoms): 296 to 1,829 s each on 16 vCPUs (Intel Xeon, Intel Xeon Platinum 8488C).", "search for sites and paths on the learned potential PET-MAD-S v1.6.0, corrected to the DFT points so far, 3 runs (85 atoms): 211 to 368 s each on 8 vCPUs (AMD EPYC).", "r²SCAN+rVV10 points that settle a minimum, and its search for lower states, in the DFT code, 3 runs (85 atoms): 814 to 1,778 s each on 16 vCPUs (Intel Xeon, Intel Xeon Platinum 8488C).", "r²SCAN+rVV10 points that settle a saddle, and its search for lower states, in the DFT code, 4 runs (85 atoms): 1,178 to 5,536 s each on 16 vCPUs (AMD EPYC, Intel Xeon).", "r²SCAN+rVV10 single point of a clean slab, with the search for lower states, in the DFT code (84 atoms): 810 s on 16 vCPUs (AMD EPYC).", "r²SCAN+rVV10 states of a free atom in the DFT code (1 atoms): 242 s on 8 vCPUs (AMD EPYC).", "r²SCAN+rVV10 single points for the adatom's vibrations in the DFT code, 2 runs (85 atoms): 386 to 1,984 s each on 16 vCPUs (AMD EPYC).", "PBEsol relaxation of a bulk metal in the DFT code (1 atoms): 7 s on 8 vCPUs (AMD EPYC).", "PBEsol relaxation of a clean slab, 2 runs (84 atoms): 37 to 321 s each on 16 vCPUs (AMD EPYC).", "PBEsol single point of a clean slab, with the search for lower states, in the DFT code (84 atoms): 442 s on 16 vCPUs (Intel Xeon).", "PBEsol states of a free atom in the DFT code (1 atoms): 30 s on 8 vCPUs (AMD EPYC).", "PBEsol points that settle a minimum, and its search for lower states, in the DFT code (85 atoms): 488 s on 16 vCPUs (Intel Xeon 6975P-C).", "PBEsol points that settle a saddle, and its search for lower states, in the DFT code, 2 runs (85 atoms): 605 to 699 s each on 16 vCPUs (Intel Xeon, Intel Xeon 6975P-C).", "RPBE relaxation of a bulk metal in the DFT code (1 atoms): 6 s on 8 vCPUs (AMD EPYC).", "RPBE relaxation of a clean slab, 2 runs (84 atoms): 31 to 713 s each on 16 vCPUs (AMD EPYC, Intel Xeon).", "RPBE single point of a clean slab, with the search for lower states, in the DFT code (84 atoms): 441 s on 16 vCPUs (Intel Xeon).", "RPBE states of a free atom in the DFT code (1 atoms): 49 s on 8 vCPUs (AMD EPYC).", "RPBE points that settle a minimum, and its search for lower states, in the DFT code (85 atoms): 960 s on 16 vCPUs (Intel Xeon).", "RPBE points that settle a saddle, and its search for lower states, in the DFT code, 2 runs (85 atoms): 1,170 to 1,812 s each on 16 vCPUs (Intel Xeon)."]}